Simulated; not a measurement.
{"series": "Core levels after adsorption of CF2 on the close-packed faces of bare metals", "what_changes": "the metal", "about": "These values are gathered from the members' own records, and the series may have further members that aren't given here. A pair of members is compared in the methods that have both. The methods disagree on it if two put it in opposite orders, each by more than any stated margin, and it's otherwise too close to tell if one is within that margin. Signs are counted likewise. A percentage is null where the mean size is within the margin. Agreement between methods doesn't show that they're right.", "quantities": [{"quantity": "C 1s binding energy from the Fermi level, in eV", "methods_and_checks": ["Plane-wave PAW DFT in VASP 6.6.1, as the difference of total energies with and without a core hole, corrected on a surface for the hole's periodic images. Each functional takes the same structure, which r²SCAN+rVV10 in our DFT code relaxed, mostly from a learned potential's proposal. Each element's binding energies are tied to one measured line, so the functionals' agreement on their size shows little, and it's their changes between members that test them. The runs have a frozen core, and on our test molecules r²SCAN's 2p shifts of Al, Si, P and S were on average 6 to 7% larger than all-electron PySCF's, by up to 0.6 eV, and some metals' were off by as large a share or more. A small shift whose initial- and final-state parts nearly cancel can be off by a larger one. A member with unlike atoms of an element gives the sort that its note names. Unless the quantity names an element, that atom can be of another element from one member to the next, as the one that binds comes first. Outside metals each face has its own zero, its vacuum level, so a change of binding energy between faces includes that of their potentials, and spectra wouldn't show it as it stands. Members can differ in their site and coverage, and their own records have the known errors."], "members": [{"member": "bare Al(111)", "note": "1s of C in CF2, bonded to 2 F, and to 2 Al of the surface; its sort is unchecked against measurements", "r²SCAN": 286.02, "RPBE": 286.03, "PBEsol": 286.27}, {"member": "bare Cu(111)", "note": "1s of C in CF2, bonded to 2 F, and to 2 Cu of the surface; its sort is unchecked against measurements", "r²SCAN": 286.33, "RPBE": 286.35, "PBEsol": 286.6}, {"member": "bare Mo(110)", "note": "1s of C in CF2, bonded to 2 F, and to 3 Mo of the surface; its sort is unchecked against measurements", "r²SCAN": 286.61, "RPBE": 286.6, "PBEsol": 286.8}, {"member": "bare Ru(0001)", "note": "1s of C in CF2, bonded to 2 F, and to 2 Ru of the surface; its sort is unchecked against measurements", "r²SCAN": 286.51, "RPBE": 286.52, "PBEsol": 286.71}, {"member": "bare Rh(111)", "note": "1s of C in CF2, bonded to 2 F, and to 2 Rh of the surface; its sort is unchecked against measurements", "r²SCAN": 286.93, "RPBE": 286.93, "PBEsol": 287.11}, {"member": "bare Ir(111)", "note": "1s of C in CF2, bonded to 2 F, and to 2 Ir of the surface; its sort is unchecked against measurements", "r²SCAN": 287.11, "RPBE": 287.1, "PBEsol": 287.29}], "agreement": {"margin": 0.1, "all methods": {"on_each_member's_sign": {"agree": 6, "disagree": 0}, "on_each_pair's_order": {"agree": 14, "disagree": 0, "too_close_to_tell": 1}}, "RPBE against r²SCAN": {"on_each_member's_sign": {"agree": 6, "disagree": 0}, "on_each_pair's_order": {"agree": 14, "disagree": 0, "too_close_to_tell": 1}, "mean_difference": 0.00333, "mean_absolute_difference_as_percent_of_the_mean_size": 0.0, "mean_absolute_difference_in_changes_between_members_as_percent_of_their_mean_size": 3.0}, "PBEsol against r²SCAN": {"on_each_member's_sign": {"agree": 6, "disagree": 0}, "on_each_pair's_order": {"agree": 14, "disagree": 0, "too_close_to_tell": 1}, "mean_difference": 0.212, "mean_absolute_difference_as_percent_of_the_mean_size": 0.1, "mean_absolute_difference_in_changes_between_members_as_percent_of_their_mean_size": 9.1}}}, {"quantity": "shift from free CF2's C bonded to 2 F, in eV", "methods_and_checks": ["Plane-wave PAW DFT in VASP 6.6.1, as the difference of total energies with and without a core hole, corrected on a surface for the hole's periodic images. Each functional takes the same structure, which r²SCAN+rVV10 in our DFT code relaxed, mostly from a learned potential's proposal. Each element's binding energies are tied to one measured line, so the functionals' agreement on their size shows little, and it's their changes between members that test them. The runs have a frozen core, and on our test molecules r²SCAN's 2p shifts of Al, Si, P and S were on average 6 to 7% larger than all-electron PySCF's, by up to 0.6 eV, and some metals' were off by as large a share or more. A small shift whose initial- and final-state parts nearly cancel can be off by a larger one. A member with unlike atoms of an element gives the sort that its note names. Unless the quantity names an element, that atom can be of another element from one member to the next, as the one that binds comes first. Outside metals each face has its own zero, its vacuum level, so a change of binding energy between faces includes that of their potentials, and spectra wouldn't show it as it stands. Members can differ in their site and coverage, and their own records have the known errors."], "members": [{"member": "bare Al(111)", "note": "1s of C in CF2, bonded to 2 F, and to 2 Al of the surface; counted from free CF2's C bonded to 2 F; its sort is unchecked against measurements", "r²SCAN": -8.11, "RPBE": -7.87, "PBEsol": -7.74}, {"member": "bare Cu(111)", "note": "1s of C in CF2, bonded to 2 F, and to 2 Cu of the surface; counted from free CF2's C bonded to 2 F; its sort is unchecked against measurements", "r²SCAN": -7.02, "RPBE": -6.91, "PBEsol": -6.59}, {"member": "bare Mo(110)", "note": "1s of C in CF2, bonded to 2 F, and to 3 Mo of the surface; counted from free CF2's C bonded to 2 F; its sort is unchecked against measurements", "r²SCAN": -6.96, "RPBE": -6.83, "PBEsol": -6.57}, {"member": "bare Ru(0001)", "note": "1s of C in CF2, bonded to 2 F, and to 2 Ru of the surface; counted from free CF2's C bonded to 2 F; its sort is unchecked against measurements", "r²SCAN": -6.64, "RPBE": -6.49, "PBEsol": -6.23}, {"member": "bare Rh(111)", "note": "1s of C in CF2, bonded to 2 F, and to 2 Rh of the surface; counted from free CF2's C bonded to 2 F; its sort is unchecked against measurements", "r²SCAN": -6.14, "RPBE": -5.98, "PBEsol": -5.72}, {"member": "bare Ir(111)", "note": "1s of C in CF2, bonded to 2 F, and to 2 Ir of the surface; counted from free CF2's C bonded to 2 F; its sort is unchecked against measurements", "r²SCAN": -5.52, "RPBE": -5.42, "PBEsol": -5.19}], "agreement": {"margin": 0.1, "all methods": {"on_each_member's_sign": {"agree": 6, "disagree": 0}, "on_each_pair's_order": {"agree": 14, "disagree": 0, "too_close_to_tell": 1}}, "RPBE against r²SCAN": {"on_each_member's_sign": {"agree": 6, "disagree": 0}, "on_each_pair's_order": {"agree": 14, "disagree": 0, "too_close_to_tell": 1}, "mean_difference": 0.148, "mean_absolute_difference_as_percent_of_the_mean_size": 2.2, "mean_absolute_difference_in_changes_between_members_as_percent_of_their_mean_size": 5.5}, "PBEsol against r²SCAN": {"on_each_member's_sign": {"agree": 6, "disagree": 0}, "on_each_pair's_order": {"agree": 14, "disagree": 0, "too_close_to_tell": 1}, "mean_difference": 0.392, "mean_absolute_difference_as_percent_of_the_mean_size": 5.8, "mean_absolute_difference_in_changes_between_members_as_percent_of_their_mean_size": 4.2}}}, {"quantity": "F 1s binding energy from the Fermi level, in eV", "methods_and_checks": ["Plane-wave PAW DFT in VASP 6.6.1, as the difference of total energies with and without a core hole, corrected on a surface for the hole's periodic images. Each functional takes the same structure, which r²SCAN+rVV10 in our DFT code relaxed, mostly from a learned potential's proposal. Each element's binding energies are tied to one measured line, so the functionals' agreement on their size shows little, and it's their changes between members that test them. The runs have a frozen core, and on our test molecules r²SCAN's 2p shifts of Al, Si, P and S were on average 6 to 7% larger than all-electron PySCF's, by up to 0.6 eV, and some metals' were off by as large a share or more. A small shift whose initial- and final-state parts nearly cancel can be off by a larger one. A member with unlike atoms of an element gives the sort that its note names. Unless the quantity names an element, that atom can be of another element from one member to the next, as the one that binds comes first. Outside metals each face has its own zero, its vacuum level, so a change of binding energy between faces includes that of their potentials, and spectra wouldn't show it as it stands. Members can differ in their site and coverage, and their own records have the known errors."], "members": [{"member": "bare Al(111)", "note": "1s of F in CF2, bonded to C; its sort is unchecked against measurements", "r²SCAN": 685.6, "RPBE": 685.63, "PBEsol": 685.75}, {"member": "bare Cu(111)", "note": "1s of F in CF2, bonded to C; its sort is unchecked against measurements", "r²SCAN": 685.86, "RPBE": 685.9, "PBEsol": 685.96}, {"member": "bare Mo(110)", "note": "1s of F in CF2, bonded to C, and to Mo of the surface; its sort is unchecked against measurements", "r²SCAN": 686.05, "RPBE": 686.01, "PBEsol": 686.1}, {"member": "bare Ru(0001)", "note": "1s of F in CF2, bonded to C, and to Ru of the surface; its sort is unchecked against measurements", "r²SCAN": 685.09, "RPBE": 685.07, "PBEsol": 685.14}, {"member": "bare Rh(111)", "note": "1s of F in CF2, bonded to C; its sort is unchecked against measurements", "r²SCAN": 685.5, "RPBE": 685.5, "PBEsol": 685.52}, {"member": "bare Ir(111)", "note": "1s of F in CF2, bonded to C; its sort is unchecked against measurements", "r²SCAN": 685.32, "RPBE": 685.35, "PBEsol": 685.4}], "agreement": {"margin": 0.1, "all methods": {"on_each_member's_sign": {"agree": 6, "disagree": 0}, "on_each_pair's_order": {"agree": 14, "disagree": 0, "too_close_to_tell": 1}}, "RPBE against r²SCAN": {"on_each_member's_sign": {"agree": 6, "disagree": 0}, "on_each_pair's_order": {"agree": 14, "disagree": 0, "too_close_to_tell": 1}, "mean_difference": 0.00667, "mean_absolute_difference_as_percent_of_the_mean_size": 0.0, "mean_absolute_difference_in_changes_between_members_as_percent_of_their_mean_size": 8.9}, "PBEsol against r²SCAN": {"on_each_member's_sign": {"agree": 6, "disagree": 0}, "on_each_pair's_order": {"agree": 14, "disagree": 0, "too_close_to_tell": 1}, "mean_difference": 0.075, "mean_absolute_difference_as_percent_of_the_mean_size": 0.0, "mean_absolute_difference_in_changes_between_members_as_percent_of_their_mean_size": 12.7}}}, {"quantity": "shift from free CF2's F bonded to C, in eV", "methods_and_checks": ["Plane-wave PAW DFT in VASP 6.6.1, as the difference of total energies with and without a core hole, corrected on a surface for the hole's periodic images. Each functional takes the same structure, which r²SCAN+rVV10 in our DFT code relaxed, mostly from a learned potential's proposal. Each element's binding energies are tied to one measured line, so the functionals' agreement on their size shows little, and it's their changes between members that test them. The runs have a frozen core, and on our test molecules r²SCAN's 2p shifts of Al, Si, P and S were on average 6 to 7% larger than all-electron PySCF's, by up to 0.6 eV, and some metals' were off by as large a share or more. A small shift whose initial- and final-state parts nearly cancel can be off by a larger one. A member with unlike atoms of an element gives the sort that its note names. Unless the quantity names an element, that atom can be of another element from one member to the next, as the one that binds comes first. Outside metals each face has its own zero, its vacuum level, so a change of binding energy between faces includes that of their potentials, and spectra wouldn't show it as it stands. Members can differ in their site and coverage, and their own records have the known errors."], "members": [{"member": "bare Al(111)", "note": "1s of F in CF2, bonded to C; counted from free CF2's F bonded to C; its sort is unchecked against measurements", "r²SCAN": -5.82, "RPBE": -5.75, "PBEsol": -5.68}, {"member": "bare Cu(111)", "note": "1s of F in CF2, bonded to C; counted from free CF2's F bonded to C; its sort is unchecked against measurements", "r²SCAN": -4.78, "RPBE": -4.84, "PBEsol": -4.65}, {"member": "bare Mo(110)", "note": "1s of F in CF2, bonded to C, and to Mo of the surface; counted from free CF2's F bonded to C; its sort is unchecked against measurements", "r²SCAN": -4.8, "RPBE": -4.89, "PBEsol": -4.69}, {"member": "bare Ru(0001)", "note": "1s of F in CF2, bonded to C, and to Ru of the surface; counted from free CF2's F bonded to C; its sort is unchecked against measurements", "r²SCAN": -5.35, "RPBE": -5.41, "PBEsol": -5.21}, {"member": "bare Rh(111)", "note": "1s of F in CF2, bonded to C; counted from free CF2's F bonded to C; its sort is unchecked against measurements", "r²SCAN": -4.86, "RPBE": -4.88, "PBEsol": -4.72}, {"member": "bare Ir(111)", "note": "1s of F in CF2, bonded to C; counted from free CF2's F bonded to C; its sort is unchecked against measurements", "r²SCAN": -4.61, "RPBE": -4.65, "PBEsol": -4.49}], "agreement": {"margin": 0.1, "all methods": {"on_each_member's_sign": {"agree": 6, "disagree": 0}, "on_each_pair's_order": {"agree": 12, "disagree": 0, "too_close_to_tell": 3}}, "RPBE against r²SCAN": {"on_each_member's_sign": {"agree": 6, "disagree": 0}, "on_each_pair's_order": {"agree": 12, "disagree": 0, "too_close_to_tell": 3}, "mean_difference": -0.0333, "mean_absolute_difference_as_percent_of_the_mean_size": 1.1, "mean_absolute_difference_in_changes_between_members_as_percent_of_their_mean_size": 12.0}, "PBEsol against r²SCAN": {"on_each_member's_sign": {"agree": 6, "disagree": 0}, "on_each_pair's_order": {"agree": 12, "disagree": 0, "too_close_to_tell": 3}, "mean_difference": 0.13, "mean_absolute_difference_as_percent_of_the_mean_size": 2.6, "mean_absolute_difference_in_changes_between_members_as_percent_of_their_mean_size": 2.8}}}, {"quantity": "shift from the substrate's own line, of a surface atom that the species has changed, in eV", "methods_and_checks": ["Plane-wave PAW DFT in VASP 6.6.1, as the difference of total energies with and without a core hole, corrected on a surface for the hole's periodic images. Each functional takes the same structure, which r²SCAN+rVV10 in our DFT code relaxed, mostly from a learned potential's proposal. Each element's binding energies are tied to one measured line, so the functionals' agreement on their size shows little, and it's their changes between members that test them. The runs have a frozen core, and on our test molecules r²SCAN's 2p shifts of Al, Si, P and S were on average 6 to 7% larger than all-electron PySCF's, by up to 0.6 eV, and some metals' were off by as large a share or more. A small shift whose initial- and final-state parts nearly cancel can be off by a larger one. A member with unlike atoms of an element gives the sort that its note names. Unless the quantity names an element, that atom can be of another element from one member to the next, as the one that binds comes first. Outside metals each face has its own zero, its vacuum level, so a change of binding energy between faces includes that of their potentials, and spectra wouldn't show it as it stands. Members can differ in their site and coverage, and their own records have the known errors."], "members": [{"member": "bare Al(111)", "note": "2p3/2 of surface Al bonded to 9 Al, and to C of the species; its sort is unchecked against measurements", "r²SCAN": -0.07, "RPBE": -0.03, "PBEsol": -0.02}, {"member": "bare Cu(111)", "note": "2p3/2 of surface Cu bonded to 9 Cu, and to C of the species; its sort is unchecked against measurements", "r²SCAN": 0.16, "RPBE": 0.16, "PBEsol": 0.17}, {"member": "bare Mo(110)", "note": "3d5/2 of surface Mo bonded to 10 Mo, and to C of the species; its sort is unchecked against measurements", "r²SCAN": -0.22, "RPBE": -0.24, "PBEsol": -0.25}, {"member": "bare Ru(0001)", "note": "3d5/2 of surface Ru bonded to 9 Ru, and to C of the species; its sort is unchecked against measurements", "r²SCAN": -0.31, "RPBE": -0.3, "PBEsol": -0.3}, {"member": "bare Rh(111)", "note": "3d5/2 of surface Rh bonded to 9 Rh, and to C of the species; its sort is unchecked against measurements", "r²SCAN": -0.14, "RPBE": -0.17, "PBEsol": -0.19}, {"member": "bare Ir(111)", "note": "4f7/2 of surface Ir bonded to 9 Ir, and to C of the species; its sort is unchecked against measurements", "r²SCAN": -0.3, "RPBE": -0.3, "PBEsol": -0.3}], "agreement": {"margin": 0.1, "all methods": {"on_each_member's_sign": {"agree": 5, "disagree": 0, "too_close_to_tell": 1}, "on_each_pair's_order": {"agree": 10, "disagree": 0, "too_close_to_tell": 5}}, "RPBE against r²SCAN": {"on_each_member's_sign": {"agree": 5, "disagree": 0, "too_close_to_tell": 1}, "on_each_pair's_order": {"agree": 10, "disagree": 0, "too_close_to_tell": 5}, "mean_difference": 0.0, "mean_absolute_difference_as_percent_of_the_mean_size": 8.3, "mean_absolute_difference_in_changes_between_members_as_percent_of_their_mean_size": 14.1}, "PBEsol against r²SCAN": {"on_each_member's_sign": {"agree": 5, "disagree": 0, "too_close_to_tell": 1}, "on_each_pair's_order": {"agree": 10, "disagree": 0, "too_close_to_tell": 5}, "mean_difference": -0.00167, "mean_absolute_difference_as_percent_of_the_mean_size": 12.5, "mean_absolute_difference_in_changes_between_members_as_percent_of_their_mean_size": 20.2}}}]}